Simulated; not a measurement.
{"series": "H, at the dangling bond that H170 leaves in a stack of Si₃N₄ on the polar faces of Al₀.₂₅Ga₀.₇₅N, and in stacks of the same bonding, by the channel's share of Al", "what_changes": "the channel's share of Al", "about": "These values are gathered from the members' own records, and the series may have further members that aren't given here. A pair of members is compared in the methods that have both. The methods disagree on it if two put it in opposite orders, each by more than any stated margin, and it's otherwise too close to tell if one is within that margin. Signs are counted likewise. A percentage is null where the mean size is within the margin. Agreement between methods doesn't show that they're right.", "quantities": [{"quantity": "the binding energy against the free atoms or radicals, in eV, with the Fermi level at mid-gap in the material that each member names", "methods_and_checks": [{"for": ["0%: a dangling bond on N, backed by two Si, with GaN"], "about": "Plane-wave PAW DFT, with waves that fade out about a cutoff of 510 eV and end at 561, the one k-point (¼, ¼, ¼) and 0.01 eV of Gaussian smearing. The meta-GGA r²SCAN and the screened hybrid HSE06 each relaxed all the atoms, at a fixed lattice. The learned potential PET-MAD proposed the forms. Each defect is in its lowest held charge, and a group such as OH is whole unless a note says otherwise. A layer's band edges are calculated apart, in the same functional on a k-mesh, and lined up by the potential at its inner atoms. They are the bulk material's, and lack a thin layer's confinement, though a monolayer's are those of the lone sheet. A crystal's have r²SCAN's shift from spin–orbit coupling, which nothing else has, and a glass's lie in the tails of its bands. Against 10 measured activation energies of H₂'s reaction with dangling bonds and of the H's loss, with zero-point terms, HSE06 was 0.35 eV off on average (16% of their size). That missed our marks, but beat predicting no change between like cases. The others' mean misses were: HISS 0.36 eV (17%), r²SCAN 0.39 eV (18%). At the Si and Ge of a channel, its barriers counted from H₂ in the gas were on average 0.33 eV too low (21%), and its energies to free an H atom 0.48 eV too high (18%). Some of the measured barriers count from H₂ dissolved in the oxide, which could move that first error by 0.1 eV (6%) either way. Those are all in Si, SiGe, SiC or SiO₂, and no other material's, passivant's or step's energy was checked. r²SCAN's anharmonic X–H stretches were on average 2.6% from 12 measured ones, some of them on free surfaces. That failed our check, as it did no better between like cases than predicting no change. Against 10 measured levels of dangling bonds at Si and SiC under SiO₂, HSE06 was 0.58 eV off on average (28% of the gap). That failed our check, as it did no better between like cases than predicting no change. On Si its +1/0 levels were on average 0.31 eV too low (28%), and its 0/−1 levels 0.13 eV too high (12%). On SiC those of a C adatom over a second-layer C, which may not be the measured centre, were 2.01 eV too high (62%). On the hollow site, which was tried afterwards, its +1/0 level was 0.43 eV too low (13%), and its 0/−1 level 0.92 eV too high (28%). Against 46 measured levels of main-group defects in bulk crystals, placed in the middle of such stacks' channels, HSE06 gave a value for 43, and was 0.13 eV off on average (7% of the gap). That missed our marks, but beat predicting no change between like cases. Against 24 measured levels of transition metals placed likewise, HSE06 was 0.18 eV off on average (13% of the gap). That passed our check. Against 9 measured levels in insulators, which are less surely assigned, HSE06 gave a value for 7, and was 0.54 eV off on average (8% of the insulator's calculated gap), mostly too low. That missed our marks, but beat predicting no change between like cases. Against 36 measured valence offsets at insulators, HSE06 was 0.73 eV off on average (36% of their size), mostly too low. That missed our marks, but beat predicting no change between like cases. HSE06's isotropic hyperfine couplings were a median of 22% from 9 measured ones. That missed our marks, but beat predicting no change between like cases. For Si₃N₄ on the polar faces of GaN, the HSE06 barrier for holes from amorphous Si₃N₄ into GaN, at its (0001) face, is 0.10 eV (23%) over the median of 4 laboratories' measurements, which span 1.6 eV. For Si₃N₄ on the polar faces of GaN, the HSE06 barrier for holes from GaN into amorphous Si₃N₄, at its (000-1) face, is 0.51 eV (11% of the latter layer's calculated gap) under the median of 2 laboratories' measurements. At the nitride's K centre (a dangling bond on Si with three N behind it), HSE06 had the neutral's spin on that Si, as measured, at 6 of 6 sites, and the measured negative U at 2 of 6 sites (with no value at 1). The mean of its two levels was 1.22 eV too low (27% of the gap). This is no independent check. "}, {"for": ["25%: a dangling bond on N, backed by two Si, with Al₀.₂₅Ga₀.₇₅N"], "about": "Plane-wave PAW DFT, with waves that fade out about a cutoff of 510 eV and end at 561, the one k-point (¼, ¼, ¼) and 0.01 eV of Gaussian smearing. The meta-GGA r²SCAN and the screened hybrid HSE06 each relaxed all the atoms, at a fixed lattice. The learned potential PET-MAD proposed the forms. Each defect is in its lowest held charge, and a group such as OH is whole unless a note says otherwise. A layer's band edges are calculated apart, in the same functional on a k-mesh, and lined up by the potential at its inner atoms. They are the bulk material's, and lack a thin layer's confinement, though a monolayer's are those of the lone sheet. A crystal's have r²SCAN's shift from spin–orbit coupling, which nothing else has, and a glass's lie in the tails of its bands. Against 10 measured activation energies of H₂'s reaction with dangling bonds and of the H's loss, with zero-point terms, HSE06 was 0.35 eV off on average (16% of their size). That missed our marks, but beat predicting no change between like cases. The others' mean misses were: HISS 0.36 eV (17%), r²SCAN 0.39 eV (18%). At the Si and Ge of a channel, its barriers counted from H₂ in the gas were on average 0.33 eV too low (21%), and its energies to free an H atom 0.48 eV too high (18%). Some of the measured barriers count from H₂ dissolved in the oxide, which could move that first error by 0.1 eV (6%) either way. Those are all in Si, SiGe, SiC or SiO₂, and no other material's, passivant's or step's energy was checked. r²SCAN's anharmonic X–H stretches were on average 2.6% from 12 measured ones, some of them on free surfaces. That failed our check, as it did no better between like cases than predicting no change. Against 10 measured levels of dangling bonds at Si and SiC under SiO₂, HSE06 was 0.58 eV off on average (28% of the gap). That failed our check, as it did no better between like cases than predicting no change. On Si its +1/0 levels were on average 0.31 eV too low (28%), and its 0/−1 levels 0.13 eV too high (12%). On SiC those of a C adatom over a second-layer C, which may not be the measured centre, were 2.01 eV too high (62%). On the hollow site, which was tried afterwards, its +1/0 level was 0.43 eV too low (13%), and its 0/−1 level 0.92 eV too high (28%). Against 46 measured levels of main-group defects in bulk crystals, placed in the middle of such stacks' channels, HSE06 gave a value for 43, and was 0.13 eV off on average (7% of the gap). That missed our marks, but beat predicting no change between like cases. Against 24 measured levels of transition metals placed likewise, HSE06 was 0.18 eV off on average (13% of the gap). That passed our check. Against 9 measured levels in insulators, which are less surely assigned, HSE06 gave a value for 7, and was 0.54 eV off on average (8% of the insulator's calculated gap), mostly too low. That missed our marks, but beat predicting no change between like cases. Against 36 measured valence offsets at insulators, HSE06 was 0.73 eV off on average (36% of their size), mostly too low. That missed our marks, but beat predicting no change between like cases. HSE06's isotropic hyperfine couplings were a median of 22% from 9 measured ones. That missed our marks, but beat predicting no change between like cases. For Si₃N₄ on the polar faces of Al₀.₂₅Ga₀.₇₅N, the HSE06 barrier for holes from Al₀.₂₅Ga₀.₇₅N into amorphous Si₃N₄, at its (0001) face, is 0.83 eV (19% of the latter layer's calculated gap) under one laboratory's measurement. For Si₃N₄ on the polar faces of Al₀.₂₅Ga₀.₇₅N, the HSE06 barrier for electrons from Al₀.₂₅Ga₀.₇₅N into amorphous Si₃N₄, at its (0001) face, is 0.70 eV (94%) over one laboratory's measurement. At the nitride's K centre (a dangling bond on Si with three N behind it), HSE06 had the neutral's spin on that Si, as measured, at 6 of 6 sites, and the measured negative U at 2 of 6 sites (with no value at 1). The mean of its two levels was 1.22 eV too low (27% of the gap). This is no independent check. "}], "members": [{"member": "0%: a dangling bond on N, backed by two Si, with GaN", "note": "At mid-gap HSE06 has the charge −1 when bare, and 0 with the passivant. At the valence edge the capped site is only metastable, as HSE06 puts it 1.09 eV over the bare defect and a separate proton. The energies given are the capped site's, and no form with the H as a proton beside the bare defect is counted. Bare: In HSE06's charge −1 every held start rebonded, so that the defect left the site at which it was made, or spread into the glass. A level to a charge that stayed includes that rearrangement, which needn't be undone when the carrier returns. Bare: In charge −1 the atoms ended in different forms in HSE06 and r²SCAN, so part of their difference is one of structure.", "HSE06": 3.88, "HISS": 3.88, "r²SCAN": 4.6}, {"member": "25%: a dangling bond on N, backed by two Si, with Al₀.₂₅Ga₀.₇₅N", "note": "At mid-gap HSE06 has the charge −1 when bare, and 0 with the passivant. Bare: In HSE06's charge −1 every held start rebonded, so that the defect left the site at which it was made, or spread into the glass. A level to a charge that stayed includes that rearrangement, which needn't be undone when the carrier returns.", "HSE06": 3.84, "HISS": 3.85, "r²SCAN": 3.71}], "agreement": {"margin": 0.05, "all methods": {"on_each_member's_sign": {"agree": 2, "disagree": 0}, "on_each_pair's_order": {"agree": 0, "disagree": 0, "too_close_to_tell": 1}}, "HISS against HSE06": {"on_each_member's_sign": {"agree": 2, "disagree": 0}, "on_each_pair's_order": {"agree": 0, "disagree": 0, "too_close_to_tell": 1}, "mean_difference": 0.005, "mean_absolute_difference_as_percent_of_the_mean_size": 0.1, "mean_absolute_difference_in_changes_between_members_as_percent_of_their_mean_size": null}, "r²SCAN against HSE06": {"on_each_member's_sign": {"agree": 2, "disagree": 0}, "on_each_pair's_order": {"agree": 0, "disagree": 0, "too_close_to_tell": 1}, "mean_difference": 0.295, "mean_absolute_difference_as_percent_of_the_mean_size": 11.0, "mean_absolute_difference_in_changes_between_members_as_percent_of_their_mean_size": null}}}, {"quantity": "the energy that passivation takes up, in eV, with atoms exchanged with their elements and the Fermi level at mid-gap in the material that each member names", "methods_and_checks": [{"for": ["0%: a dangling bond on N, backed by two Si, with GaN"], "about": "Plane-wave PAW DFT, with waves that fade out about a cutoff of 510 eV and end at 561, the one k-point (¼, ¼, ¼) and 0.01 eV of Gaussian smearing. The meta-GGA r²SCAN and the screened hybrid HSE06 each relaxed all the atoms, at a fixed lattice. The learned potential PET-MAD proposed the forms. Each defect is in its lowest held charge, and a group such as OH is whole unless a note says otherwise. A layer's band edges are calculated apart, in the same functional on a k-mesh, and lined up by the potential at its inner atoms. They are the bulk material's, and lack a thin layer's confinement, though a monolayer's are those of the lone sheet. A crystal's have r²SCAN's shift from spin–orbit coupling, which nothing else has, and a glass's lie in the tails of its bands. Against 10 measured activation energies of H₂'s reaction with dangling bonds and of the H's loss, with zero-point terms, HSE06 was 0.35 eV off on average (16% of their size). That missed our marks, but beat predicting no change between like cases. The others' mean misses were: HISS 0.36 eV (17%), r²SCAN 0.39 eV (18%). At the Si and Ge of a channel, its barriers counted from H₂ in the gas were on average 0.33 eV too low (21%), and its energies to free an H atom 0.48 eV too high (18%). Some of the measured barriers count from H₂ dissolved in the oxide, which could move that first error by 0.1 eV (6%) either way. Those are all in Si, SiGe, SiC or SiO₂, and no other material's, passivant's or step's energy was checked. r²SCAN's anharmonic X–H stretches were on average 2.6% from 12 measured ones, some of them on free surfaces. That failed our check, as it did no better between like cases than predicting no change. Against 10 measured levels of dangling bonds at Si and SiC under SiO₂, HSE06 was 0.58 eV off on average (28% of the gap). That failed our check, as it did no better between like cases than predicting no change. On Si its +1/0 levels were on average 0.31 eV too low (28%), and its 0/−1 levels 0.13 eV too high (12%). On SiC those of a C adatom over a second-layer C, which may not be the measured centre, were 2.01 eV too high (62%). On the hollow site, which was tried afterwards, its +1/0 level was 0.43 eV too low (13%), and its 0/−1 level 0.92 eV too high (28%). Against 46 measured levels of main-group defects in bulk crystals, placed in the middle of such stacks' channels, HSE06 gave a value for 43, and was 0.13 eV off on average (7% of the gap). That missed our marks, but beat predicting no change between like cases. Against 24 measured levels of transition metals placed likewise, HSE06 was 0.18 eV off on average (13% of the gap). That passed our check. Against 9 measured levels in insulators, which are less surely assigned, HSE06 gave a value for 7, and was 0.54 eV off on average (8% of the insulator's calculated gap), mostly too low. That missed our marks, but beat predicting no change between like cases. Against 36 measured valence offsets at insulators, HSE06 was 0.73 eV off on average (36% of their size), mostly too low. That missed our marks, but beat predicting no change between like cases. HSE06's isotropic hyperfine couplings were a median of 22% from 9 measured ones. That missed our marks, but beat predicting no change between like cases. For Si₃N₄ on the polar faces of GaN, the HSE06 barrier for holes from amorphous Si₃N₄ into GaN, at its (0001) face, is 0.10 eV (23%) over the median of 4 laboratories' measurements, which span 1.6 eV. For Si₃N₄ on the polar faces of GaN, the HSE06 barrier for holes from GaN into amorphous Si₃N₄, at its (000-1) face, is 0.51 eV (11% of the latter layer's calculated gap) under the median of 2 laboratories' measurements. At the nitride's K centre (a dangling bond on Si with three N behind it), HSE06 had the neutral's spin on that Si, as measured, at 6 of 6 sites, and the measured negative U at 2 of 6 sites (with no value at 1). The mean of its two levels was 1.22 eV too low (27% of the gap). This is no independent check. "}, {"for": ["25%: a dangling bond on N, backed by two Si, with Al₀.₂₅Ga₀.₇₅N"], "about": "Plane-wave PAW DFT, with waves that fade out about a cutoff of 510 eV and end at 561, the one k-point (¼, ¼, ¼) and 0.01 eV of Gaussian smearing. The meta-GGA r²SCAN and the screened hybrid HSE06 each relaxed all the atoms, at a fixed lattice. The learned potential PET-MAD proposed the forms. Each defect is in its lowest held charge, and a group such as OH is whole unless a note says otherwise. A layer's band edges are calculated apart, in the same functional on a k-mesh, and lined up by the potential at its inner atoms. They are the bulk material's, and lack a thin layer's confinement, though a monolayer's are those of the lone sheet. A crystal's have r²SCAN's shift from spin–orbit coupling, which nothing else has, and a glass's lie in the tails of its bands. Against 10 measured activation energies of H₂'s reaction with dangling bonds and of the H's loss, with zero-point terms, HSE06 was 0.35 eV off on average (16% of their size). That missed our marks, but beat predicting no change between like cases. The others' mean misses were: HISS 0.36 eV (17%), r²SCAN 0.39 eV (18%). At the Si and Ge of a channel, its barriers counted from H₂ in the gas were on average 0.33 eV too low (21%), and its energies to free an H atom 0.48 eV too high (18%). Some of the measured barriers count from H₂ dissolved in the oxide, which could move that first error by 0.1 eV (6%) either way. Those are all in Si, SiGe, SiC or SiO₂, and no other material's, passivant's or step's energy was checked. r²SCAN's anharmonic X–H stretches were on average 2.6% from 12 measured ones, some of them on free surfaces. That failed our check, as it did no better between like cases than predicting no change. Against 10 measured levels of dangling bonds at Si and SiC under SiO₂, HSE06 was 0.58 eV off on average (28% of the gap). That failed our check, as it did no better between like cases than predicting no change. On Si its +1/0 levels were on average 0.31 eV too low (28%), and its 0/−1 levels 0.13 eV too high (12%). On SiC those of a C adatom over a second-layer C, which may not be the measured centre, were 2.01 eV too high (62%). On the hollow site, which was tried afterwards, its +1/0 level was 0.43 eV too low (13%), and its 0/−1 level 0.92 eV too high (28%). Against 46 measured levels of main-group defects in bulk crystals, placed in the middle of such stacks' channels, HSE06 gave a value for 43, and was 0.13 eV off on average (7% of the gap). That missed our marks, but beat predicting no change between like cases. Against 24 measured levels of transition metals placed likewise, HSE06 was 0.18 eV off on average (13% of the gap). That passed our check. Against 9 measured levels in insulators, which are less surely assigned, HSE06 gave a value for 7, and was 0.54 eV off on average (8% of the insulator's calculated gap), mostly too low. That missed our marks, but beat predicting no change between like cases. Against 36 measured valence offsets at insulators, HSE06 was 0.73 eV off on average (36% of their size), mostly too low. That missed our marks, but beat predicting no change between like cases. HSE06's isotropic hyperfine couplings were a median of 22% from 9 measured ones. That missed our marks, but beat predicting no change between like cases. For Si₃N₄ on the polar faces of Al₀.₂₅Ga₀.₇₅N, the HSE06 barrier for holes from Al₀.₂₅Ga₀.₇₅N into amorphous Si₃N₄, at its (0001) face, is 0.83 eV (19% of the latter layer's calculated gap) under one laboratory's measurement. For Si₃N₄ on the polar faces of Al₀.₂₅Ga₀.₇₅N, the HSE06 barrier for electrons from Al₀.₂₅Ga₀.₇₅N into amorphous Si₃N₄, at its (0001) face, is 0.70 eV (94%) over one laboratory's measurement. At the nitride's K centre (a dangling bond on Si with three N behind it), HSE06 had the neutral's spin on that Si, as measured, at 6 of 6 sites, and the measured negative U at 2 of 6 sites (with no value at 1). The mean of its two levels was 1.22 eV too low (27% of the gap). This is no independent check. "}], "members": [{"member": "0%: a dangling bond on N, backed by two Si, with GaN", "note": "At mid-gap HSE06 has the charge −1 when bare, and 0 with the passivant. At the valence edge the capped site is only metastable, as HSE06 puts it 1.09 eV over the bare defect and a separate proton. The energies given are the capped site's, and no form with the H as a proton beside the bare defect is counted. Bare: In HSE06's charge −1 every held start rebonded, so that the defect left the site at which it was made, or spread into the glass. A level to a charge that stayed includes that rearrangement, which needn't be undone when the carrier returns. Bare: In charge −1 the atoms ended in different forms in HSE06 and r²SCAN, so part of their difference is one of structure.", "HSE06": -1.61, "HISS": -1.62, "r²SCAN": -2.26}, {"member": "25%: a dangling bond on N, backed by two Si, with Al₀.₂₅Ga₀.₇₅N", "note": "At mid-gap HSE06 has the charge −1 when bare, and 0 with the passivant. Bare: In HSE06's charge −1 every held start rebonded, so that the defect left the site at which it was made, or spread into the glass. A level to a charge that stayed includes that rearrangement, which needn't be undone when the carrier returns.", "HSE06": -1.57, "HISS": -1.58, "r²SCAN": -1.37}], "agreement": {"margin": 0.05, "all methods": {"on_each_member's_sign": {"agree": 2, "disagree": 0}, "on_each_pair's_order": {"agree": 0, "disagree": 0, "too_close_to_tell": 1}}, "HISS against HSE06": {"on_each_member's_sign": {"agree": 2, "disagree": 0}, "on_each_pair's_order": {"agree": 0, "disagree": 0, "too_close_to_tell": 1}, "mean_difference": -0.01, "mean_absolute_difference_as_percent_of_the_mean_size": 0.6, "mean_absolute_difference_in_changes_between_members_as_percent_of_their_mean_size": null}, "r²SCAN against HSE06": {"on_each_member's_sign": {"agree": 2, "disagree": 0}, "on_each_pair's_order": {"agree": 0, "disagree": 0, "too_close_to_tell": 1}, "mean_difference": -0.225, "mean_absolute_difference_as_percent_of_the_mean_size": 26.7, "mean_absolute_difference_in_changes_between_members_as_percent_of_their_mean_size": null}}}]}